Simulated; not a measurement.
{"formula": "Bi6O8S", "space_group": "R-3", "property": "surface energy and band edges", "of": {"face": "(0 0 0 1)", "termination": "half a plane of S, with O at 1.45 Å beneath it as cut"}, "method": {"name": "r²SCAN on a slab", "program": "dft"}, "notes": ["The cut leaves half of one plane on each side, and a face that ends in a whole plane can have very different values.", "The cut breaks 7.3 Bi–S (3.04 Å) bonds per nm², for the two new faces together.", "The slab is bare and stoichiometric. A learned potential (PET-OMat) chose its cut and starting positions, from which r²SCAN relaxed it.", "The values leave out spin–orbit coupling.", "The remaining notes are on the crystal's structure and ground state.", "With spin–orbit coupling a gap in r²SCAN is usually too narrow, so it needn't be nearer the real one than the gap without."], "caution": "Some of these results are doubtful; see the notes after them.", "structure": {"cell": {"a": 6.885, "c": 20.487}, "sites": [["Bi", "18f", 0.0004, 0.3203, 0.428], ["O", "6c", 0, 0, 0.404], ["O", "18f", 0.0529, 0.6417, 0.8002], ["S", "3a", 0, 0, 0]], "relaxed_in": "r²SCAN", "starting_structure": "a calculated one from the Alexandria database", "slab": {"atoms": 60, "thickness_A": 13.7, "surface_cell": {"a": 6.89, "b": 11.93, "gamma": 90.0}}}, "values": {"surface_energy_J_per_m2": null, "ionisation_energy_eV": null, "electron_affinity_eV": null}, "ground_state": {"method": "r²SCAN", "program": "dft", "energy_above_hull_meV_per_atom": 26, "magnetic_order": "none"}, "notes_on_the_results": {"notes": ["More than 3.5 Å below the face, neighbouring atoms move 0.6 Å against each other as the slab relaxes, so it may no longer be a piece of this crystal. So its figures are unreliable, and none is given as a value.", "The remaining notes are on the crystal's structure and ground state.", "The crystal's relaxation moved far from the starting structure.", "Without spin–orbit coupling, a wide gap in r²SCAN of an oxide of Bi is typically within about 10% of the measured edge of absorption."], "on_the_method": {"known_error": "None applies, since it gives no value."}}, "run_times": {"this_property": ["The learned potential PET-OMat, first guess at the structure, which DFT may not use (15 atoms): 11 s on 4 vCPUs (AMD EPYC).", "The learned potential PET-OMat, screening and relaxations of candidate slabs, 3 runs (at most 128 atoms): from 46 s (1 face) to 5.3 min (14 faces) on 16 vCPUs (Intel Xeon), summing to 7.7 min.", "r²SCAN relaxation in a fixed cell, 5 runs (cell with vacuum): from 38 s (30 atoms, 9 k-points, 9 steps) to 2.5 min (75 atoms, 6 k-points, 9 steps) on 16 vCPUs (Intel Xeon), summing to 6.3 min.", "r²SCAN single point, 6 runs: from 18 s (30 atoms, 9 k-points, cell with vacuum) to 46 s (75 atoms, 6 k-points, cell with vacuum) on 16 vCPUs (Intel Xeon), summing to 2.7 min.", "r²SCAN single point, 3 runs: from 15 s (15 atoms, 42 k-points) to 32 s (30 atoms, 4 k-points, cell with vacuum) on 4 vCPUs (Intel Xeon), summing to 63 s.", "r²SCAN single point with band energies, 2 runs (cell with vacuum): 71 s (45 atoms, 9 k-points, bands at 20 k-points) and 2.4 min (75 atoms, 6 k-points, bands at 17 k-points) on 16 vCPUs (Intel Xeon).", "r²SCAN single point with band energies, 2 runs (15 atoms, bands at 1 k-point): 9 s (25 k-points) and 11 s (50 k-points) on 4 vCPUs (Intel Xeon).", "HSE06 single point with band energies (15 atoms, 50 k-points, bands at 2 k-points): 22 s on 16 vCPUs (AMD EPYC).", "HSE06 single point (30 atoms, 4 k-points, cell with vacuum): 37 s on 16 vCPUs (Intel Xeon).", "Together these used 5.8 vCPU-hours.", "These runs were for 3 cuts of its faces together."]}}